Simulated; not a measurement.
{"formula": "SrAg2BS4", "space_group": "I-42m", "property": "plasma frequency and Fermi velocity", "method": {"name": "r²SCAN", "program": "The DFT code and BoltzTraP2 26.3.1", "known_error": "In our tests on 28 metals, its plasma frequencies missed the measured ones by 13% in the median and were mostly too high, most of all in the magnets Fe and FeSn, at 1.7 and 2.6 times the measured."}, "notes": ["BoltzTraP2 interpolated the bands from 126 irreducible k-points. The sums over the Fermi surface are at 300 K, without spin–orbit coupling. The plasma frequency is Drude's, unscreened. All electrons are taken to have one mean free path λ, which isn't calculated. Correlations that make electrons heavier are left out."], "values": {"plasma_frequency_eV": 2.33, "rms_fermi_velocity_1e5_m_per_s": 3.13, "resistivity_times_mean_free_path_1e-16_ohm_m2": 32.2, "lowest_plasma_frequency_eV": 2.21, "highest_plasma_frequency_eV": 2.39, "resistivity_times_mean_free_path_along_best_axis_1e-16_ohm_m2": 30.6, "resistivity_times_mean_free_path_along_worst_axis_1e-16_ohm_m2": 35.9}, "structure": {"cell": {"a": 6.524, "c": 7.339}, "sites": [["Ag", "4d", 0, 0.5, 0.25], ["Sr", "2a", 0, 0, 0], ["B", "2b", 0, 0, 0.5], ["S", "8i", 0.1756, 0.1756, 0.3569]], "relaxed_in": "r²SCAN", "starting_structure": "a calculated one from the Alexandria database"}, "ground_state": {"method": "r²SCAN", "program": "dft", "energy_above_hull_meV_per_atom": 3, "magnetic_order": "none"}, "notes_on_the_results": {"notes": ["The plasma frequency is 2.39 eV in the ab plane and 2.21 along c, with a root mean square of 2.33. On their own k-mesh, these sums have 0.41 states per eV and atom at the Fermi level.", "The resistivity times λ is 30.6 × 10⁻¹⁶ Ω m² in the ab plane and 35.9 along c, with a harmonic mean of 32.2."]}, "run_times": {"this_property": ["r²SCAN single point with band energies, 2 runs (8 atoms, 7×7×7 k-mesh): 19 s (bands at 59 k-points) and 27 s (bands at 126 k-points) on 4 vCPUs (AMD EPYC).", "r²SCAN single point with band energies (8 atoms, 7×7×7 k-mesh, bands at 320 k-points): 20 s on 16 vCPUs (AMD EPYC).", "BoltzTraP2, band interpolation and Boltzmann transport, 2 runs (8 atoms, 2 bands): 2 s (59 irreducible k-points) and 3 s (126 irreducible k-points) on 4 vCPUs (Intel Xeon).", "Together these used 8.7 vCPU-minutes."]}}